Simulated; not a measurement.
{"formula": "BaSrPdO3", "space_group": "Imm2", "property": "Bader charges", "method": {"name": "r²SCAN, with Bader's analysis of the density", "program": "our DFT code", "known_error": "In our tests on over 100 crystals, our DFT code's and VASP's mean charges of an element differed by 0.01 e in the median, and by about 0.3 e at most, in perchlorates, where our DFT code's match a calculation with all the electrons."}, "notes": ["Sites are numbered by element in the order of the structure's list, and are given only where an element's atoms differ by 0.05 e or more.", "A Bader charge is not an oxidation state: in a salt it's usually smaller, and in an alloy it also counts how the atoms share the space.", "Our own script averages the atoms' charges, and gives any maximum of the density on a bond between two like atoms of a non-metal or metalloid to those atoms."], "caution": "The crystal's structure or ground state is in some doubt; see the notes after the results.", "values": {"mean_charges_e": {"Ba": 1.5, "Sr": 1.58, "Pd": 0.71, "O": -1.26}, "charges_of_unlike_sites_e": {"O1": -1.31, "O2": -1.28, "O3": -1.19}, "mean_basin_volumes_Å3": {"Ba": 22.4, "Sr": 17.1, "Pd": 16.9, "O": 13.8}}, "structure": {"cell": {"a": 3.7, "b": 4.05, "c": 13.061}, "sites": [["Ba", "2a", 0, 0, 0], ["Sr", "2a", 0, 0, 0.2926], ["Pd", "2a", 0, 0, 0.6457], ["O", "2a", 0, 0, 0.486], ["O", "2a", 0, 0, 0.8016], ["O", "2b", 0, 0.5, 0.6596]], "relaxed_in": "r²SCAN", "starting_structure": "a calculated one, made by putting other elements into a structure from the Materials Project or the Crystallography Open Database and relaxing it with the learned potential PET-OMat"}, "ground_state": {"method": "r²SCAN", "program": "our DFT code", "energy_above_hull_meV_per_atom": 15, "magnetic_order": "none"}, "notes_on_the_results": {"notes": ["The remaining notes are on the crystal's structure and ground state.", "In our tests on compounds of Rh, Ir, Pd, Pt or Au with oxygen or a halogen, so narrow a gap in r²SCAN was typically 45 to 65% narrower than HSE06's, which may itself be too wide."]}, "run_times": {"this_property": ["Our DFT code, r²SCAN single point with Bader charges (6 atoms, 392 k-points): 13 s on 4 vCPUs (AMD EPYC)."]}}